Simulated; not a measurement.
{"formula": "Ga2Se5", "space_group": "I4/m", "property": "Seebeck coefficient against doping and temperature", "of": {"carriers": "holes"}, "method": {"name": "Boltzmann equation at a constant relaxation time, on r²SCAN's bands with spin–orbit coupling and without rVV10", "program": "The DFT code and BoltzTraP2 26.3.1", "known_error": "In our only tests with gaps over 1 eV in r²SCAN, on three oxides and TiCoSb, whose gaps reach 2.2 eV, it fell short of all 14 measured coefficients, typically by a third."}, "notes": ["BoltzTraP2 interpolated the bands from 525 k-points that symmetry leaves distinct, and misses further points near the edges by about 1 meV.", "Each mass is that of one parabolic band with as many holes and the same conductivity or Seebeck coefficient.", "The values without an axis are for grains of all orientations side by side.", "While one sign of carrier conducts, the coefficient depends on how the relaxation time changes with energy, and not on its length. The second set of values has scattering in proportion to the density of states, which in doped crystals missed measurements by more, nearly always falling short, and sometimes had the wrong sign.", "The highest power factor is sought among the dopings of 10¹⁷ to 10²¹ per cm³ that give the coefficient the carriers' own sign, and leave the Fermi level within 0.5 eV of the gap.", "Doping only moves the Fermi level in the static crystal's bands, which is crude at 10²¹ per cm³. Phonon drag and polarons are left out, and whether the crystal can be so doped or so heated isn't calculated.", "The remaining notes are on the crystal's structure and ground state.", "The gap in r²SCAN+rVV10 is typically 20 to 30% too narrow, by our tests."], "caution": "Some of these results are doubtful; see the notes after them.", "structure": {"cell": {"a": 7.283, "c": 6.425}, "sites": [["Ga", "4d", 0, 0.5, 0.25], ["Se", "2a", 0, 0, 0], ["Se", "8h", 0.1752, 0.3214, 0]], "relaxed_in": "r²SCAN+rVV10", "starting_structure": "a calculated one from the Alexandria database"}, "values": {"net_doping_per_cm3": [1e+18, 1e+19, 1e+20, 1e+21], "seebeck_coefficient_microvolt_per_K": {"300 K": [670, 472, 277, 95], "600 K": [736, 538, 340, 145], "900 K": [770, 572, 374, 176]}, "seebeck_coefficient_with_scattering_by_density_of_states_microvolt_per_K": {"300 K": [596, 399, 217, 68], "600 K": [694, 496, 300, 114], "900 K": [737, 538, 341, 146]}, "seebeck_coefficient_by_axis_microvolt_per_K": {"a": {"300 K": [671, 473, 278, 95], "600 K": [735, 537, 339, 142], "900 K": [767, 569, 370, 172]}, "c": {"300 K": [669, 471, 274, 96], "600 K": [752, 553, 356, 171], "900 K": [804, 606, 408, 217]}}, "conductivity_over_relaxation_time_1e18_per_ohm_m_s": {"300 K": [0.038, 0.38, 3.8, 33], "600 K": [0.031, 0.31, 3.0, 27], "900 K": [0.024, 0.24, 2.4, 22]}, "conductivity_over_relaxation_time_by_axis_1e18_per_ohm_m_s": {"a": {"300 K": [0.053, 0.53, 5.2, 46], "600 K": [0.042, 0.42, 4.2, 37], "900 K": [0.033, 0.33, 3.3, 29]}, "c": {"300 K": [0.0091, 0.091, 0.91, 7.6], "600 K": [0.0076, 0.076, 0.75, 6.9], "900 K": [0.0068, 0.068, 0.68, 6.5]}}, "undoped_seebeck_coefficient_microvolt_per_K": {"900 K": -320}, "undoped_seebeck_coefficient_with_scattering_by_density_of_states_microvolt_per_K": {"900 K": -755}, "undoped_seebeck_coefficient_by_axis_microvolt_per_K": {"a": {"900 K": -238}, "c": {"900 K": -714}}, "undoped_conductivity_over_relaxation_time_1e18_per_ohm_m_s": {"900 K": 0.00023}, "undoped_conductivity_over_relaxation_time_by_axis_1e18_per_ohm_m_s": {"a": {"900 K": 0.00028}, "c": {"900 K": 0.00012}}, "undoped_carriers_of_each_sign_per_cm3": {"900 K": 3300000000000000.0}, "fermi_level_below_the_valence_band_top_eV": {"300 K": [-0.13, -0.07, -0.01, 0.08], "600 K": [-0.33, -0.21, -0.08, 0.06], "900 K": [-0.54, -0.36, -0.18, 0.02]}, "conductivity_mass_in_electron_masses": {"300 K": [0.74, 0.74, 0.75, 0.85], "600 K": [0.92, 0.92, 0.93, 1.0], "900 K": [1.2, 1.2, 1.2, 1.3]}, "seebeck_mass_in_electron_masses": {"300 K": [3.9, 3.9, 3.9, 3.4], "600 K": [3.3, 3.3, 3.3, 2.9], "900 K": [2.8, 2.8, 2.8, 2.6]}, "highest_power_factor_over_relaxation_time_1e10_W_per_m_K2_s": {"300 K": 39, "600 K": 60, "900 K": 68}, "doping_at_that_power_factor_per_cm3": {"300 K": 4e+20, "600 K": 6e+20, "900 K": 9e+20}, "seebeck_coefficient_at_that_power_factor_microvolt_per_K": {"300 K": 168, "600 K": 183, "900 K": 189}, "gap_of_these_bands_eV": 1.87}, "ground_state": {"method": "r²SCAN+rVV10", "program": "dft", "energy_above_hull_meV_per_atom": 39, "magnetic_order": "none"}, "notes_on_the_results": {"notes": ["The bands have a gap of 1.87 eV, against a gap of 1.89 eV without spin–orbit coupling.", "Within 0.3 eV of their top, the valence bands have maxima at the zone-boundary point k = (0.5, 0.5, 0) (2 valleys), at a point near k = (0.31, 0.18, 0.15) (8 valleys, 0.02 eV lower) and at a point near k = (0.19, 0.17, 0) (4 valleys, 0.23 eV lower). Here k is in the reciprocal axes of the conventional cell. Valleys with a barrier of under 15 meV between them count as one.", "The undoped values hang on the gap, and the coefficient above all on the assumption that electrons and holes have the same relaxation time. At 900 K they hold only for a perfect crystal, since a real one's defects can outnumber so few carriers. At 900 K the coefficient can be tens of μV/K off, since the sums count no state over 18 kT from the Fermi level. At 300 and 600 K the gap is too wide for the sums to give them.", "The remaining notes are on the crystal's structure and ground state.", "Another structure of this formula, one from OQMD in space group C2/m, lies 6 meV per atom below the crystal."]}, "run_times": {"this_property": ["r²SCAN single point, 2 runs (7 atoms): 9 s (4×4×4 k-mesh) and 10 s (6×6×6 k-mesh) on 4 vCPUs (AMD EPYC).", "r²SCAN single point with band energies, 3 runs (7 atoms, 4×4×4 k-mesh): from 10 s (bands at 44 k-points) to 13 s (bands at 43 k-points) on 4 vCPUs (AMD EPYC), summing to 34 s.", "r²SCAN+SOC single point with band energies, 4 runs (7 atoms, 4×4×4 k-mesh): from 9 s (bands at 36 k-points) to 31 s (bands at 257 k-points) on 16 vCPUs (AMD EPYC), summing to 72 s.", "BoltzTraP2, band interpolation and Boltzmann transport (7 atoms, 8 bands, 525 irreducible k-points): 16 s on 4 vCPUs (Intel Xeon).", "BoltzTraP2, band interpolation and search for valleys (7 atoms, 8 bands, 525 irreducible k-points): 13 s on 4 vCPUs (Intel Xeon).", "Together these used 25 vCPU-minutes."]}}